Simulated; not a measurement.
{"formula": "SmRu2", "space_group": "P6_3/mmc", "property": "surface energy and work function", "of": {"face": "(1 0 -1 1)", "termination": "half a plane of Ru, with SmRu at 0.38 Å beneath it as cut"}, "method": {"name": "r²SCAN on a slab", "program": "our DFT code", "known_error": "In our r²SCAN tests on four faces of Fe and Ni, work functions were 0.25 to 1.0 eV too low, and Fe's mean surface energy matched measurement; other magnets' are untested."}, "notes": ["Those differ slightly, which adds to the error of any difference between the runs, and can by itself fail a check.", "The slab was started in the crystal's magnetic order, and no other was tried at the face.", "The surface stress is rough: in our test on one face of a metal, it went from 0.8 to 1.9 N/m with the mesh and the thickness.", "The moments are sizes, for each element's outermost atoms, however deep those lie. Each is within a sphere whose radius is about 0.4 of its atom's shortest bond, so a change in that bond at the face changes the value by that alone.", "The cut leaves half of one plane on each side, and a face that ends in a whole plane can have very different values.", "The slab is bare and stoichiometric. A learned potential (PET-OMat) chose its cut and starting positions, from which r²SCAN relaxed it. A reconstruction may have been missed, and no other thickness was tried.", "The remaining notes are on the crystal's structure and ground state.", "Sm is calculated as trivalent, with its 4f electrons held in the core, so their moment and levels are left out. Its PAW file is pslibrary's, regenerated with an added f projector that was set by agreement with VASP."], "caution": "The crystal's structure or ground state is in some doubt; see the notes after the results.", "values": {"surface_energy_J_per_m2": 1.87, "work_function_eV": 3.07, "tensile_surface_stress_averaged_over_directions_N_per_m": 2.8, "outer_atoms_move_out_from_slab_middle_A": {"Ru": -0.33}, "moment_within_spheres_of_topmost_atoms_μB": {"Ru": 0.17}, "their_moment_within_spheres_in_the_crystal_μB": {"Ru": 0.0}}, "structure": {"cell": {"a": 5.261, "c": 9.059}, "sites": [["Sm", "4f", "1/3", "2/3", 0.0668], ["Ru", "2a", 0, 0, 0], ["Ru", "6h", 0.8306, 0.6612, 0.25]], "relaxed_in": "r²SCAN", "starting_structure": "a calculated one from the Materials Project", "slab": {"atoms": 72, "thickness_A": 12.2, "surface_cell": {"a": 10.48, "b": 10.52, "gamma": 104.5}}}, "ground_state": {"method": "r²SCAN", "program": "our DFT code", "energy_above_hull_meV_per_atom": 0, "magnetic_order_without_4f_moments": "antiferromagnetic", "kind_of_order_is_decided_in_this_method": false}, "notes_on_the_results": {"notes": ["The cut breaks 31.9 Sm–Ru (3.10 to 3.11 Å), 16.9 Ru–Ru (2.67 to 2.74 Å) and 9.4 Sm–Sm (3.27 to 3.32 Å) bonds per nm², for the two new faces together.", "Another cut of this face gives 1.92 J/m², as the mean of its two sides.", "The remaining notes are on the crystal's structure and ground state.", "Learned potentials relaxed some other structures of this formula and put them higher, and DFT didn't calculate them, so one may still be lower.", "The magnetic order is undecided, since the lowest states are too close to rank with confidence. DFT often gives a metal weak moments, outside its 4f shells, that the real one lacks, so this one's may not be real. In the real crystal, ordered 4f spins can induce such weak moments, and set their order.", "The ground state leaves out spin–orbit coupling, which is strong on Ru, and can change or remove the moments, and with them the order and any gap."]}, "run_times": {"this_property": ["The learned potential PET-OMat, first guess at the structure, which DFT may not use (12 atoms): 9 s on 4 vCPUs (AMD EPYC).", "The learned potential PET-OMat, screening and relaxations of candidate slabs, 3 runs (at most 96 atoms): from 51 s (1 face) to 4.2 min (12 faces) on 16 vCPUs, summing to 6.5 min.", "Our DFT code, r²SCAN relaxation in a fixed cell (36 atoms, 28 k-points, spin-polarised, cell with vacuum, 6 steps): 9 s on one H100 GPU.", "Our DFT code, r²SCAN single point (36 atoms, 66 k-points, spin-polarised, cell with vacuum): 48 s on one H100 GPU.", "Our DFT code, r²SCAN single point (12 atoms, 990 k-points, spin-polarised): 1.7 min on 16 vCPUs (AMD EPYC).", "Our DFT code, r²SCAN single point (12 atoms, 968 k-points, spin-polarised): 4.4 min on 4 vCPUs (Intel Xeon Platinum 8488C).", "Our DFT code, r²SCAN single point (24 atoms, 528 k-points, spin-polarised): 13 s on one H100 GPU.", "Our DFT code, r²SCAN single point (24 atoms, 576 k-points, spin-polarised): 10 min on 32 vCPUs (Intel Xeon).", "Our DFT code, r²SCAN relaxation in a fixed cell, 5 runs (spin-polarised, cell with vacuum): from 5.0 min (24 atoms, 49 k-points, 4 steps) to 27 min (72 atoms, 16 k-points, 8 steps) on 16 vCPUs, summing to 68 min.", "Our DFT code, r²SCAN single point, 4 runs (spin-polarised): from 85 s (24 atoms, 121 k-points, cell with vacuum) to 8.4 min (36 atoms, 66 k-points, cell with vacuum) on 16 vCPUs (AMD EPYC), summing to 21 min.", "Our DFT code, r²SCAN single point (72 atoms, 36 k-points, spin-polarised, cell with vacuum): 16 min on 32 vCPUs (AMD EPYC).", "Together these used 40 vCPU-hours and 70 s of an H100.", "These runs were for 5 cuts of its faces together."]}}